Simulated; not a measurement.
{"material": "amorphous Ti₁O₁.₇₁N₀.₁₉ on InGaAs₂", "family": "amorphous insulators on silicon, germanium and other cubic channels", "design": {"channel": "InGaAs2", "host": "Ti", "guest": null, "share": 0.5, "nitrogen": 0.1}, "what": "one periodic stack of amorphous Ti₁O₁.₇₁N₀.₁₉ and InGaAs₂(001), with two interfaces", "formula": "Ga24In24Ti50As40N10O97", "method": "A stack is periodic, with two abrupt interfaces on InGaAs₂(001), and has no native oxide, interlayer, hydrogen or fixed charge. Both of the channel's faces end in Ga and In. The insulator has just enough extra anions to take the electrons of the faces' cut bonds. The channel is an unstrained, ordered cell of eight atoms, and not a random alloy. The insulator was melted and quenched between the faces by the learned potential PET-MAD, with every mass set to 25 u, under restraints that keep the channel whole, its back bonds free of anions, the anions apart and the film unpolarised. Then r²SCAN relaxed it for up to about eight steps at one k-point, with the channel's inner planes held, and lined up the two sides by the potentials at their atoms. The insulator's edges are medians over 6 cells of the glass alone, which PET-MAD quenched and r²SCAN relaxed. They are from PBE0 with 1/ε∞ of exact exchange, in one snapshot of PET-MAD's zero-point and 300 K vibrations. The channel's edges are HSE06's at r²SCAN's lattice, with the valence edge raised as spin–orbit coupling raises r²SCAN's. The code is our DFT code, but for the channel's lattice and spin–orbit shift and the glass's ε∞, which are VASP's.", "check_against_measurements": {"summary": "This method failed its check, against internal photoemission from one group on 12 channels and photoemission from seven groups on silicon. Between channels, a change in the insulator's conduction edge over the channel's valence edge was 0.68 eV off (root mean square), where 0.5 was allowed and predicting no change gives 0.70. A change of insulator was 0.69 eV off for electrons, against 0.64, and 0.87 for holes, against 0.92. Without silica, both were about twice as far off as predicting no change. Against internal photoemission, the conduction edges of insulators other than silica lay 0.5 eV too low on silicon, on average, and 0.5 eV too high on germanium. Barriers for holes were 0.7 eV too high on average, and Al₂O₃'s and HfO₂'s on silicon 0.9 to 2.3 eV too high. Nine of the alloy channels weren't compared, SiGe among them. The channel's gap, which the barrier for electrons subtracts, is unchecked, as are the density, the permittivity and the bonds.", "properties": {}}, "caveats": ["The potential feels no long-range field, and it sets where the ions near the interface end up, and so the interface's dipole. Melting eight pairs again in r²SCAN moved their mean barriers by up to 0.7 eV, and the standard errors leave that out.", "A stack has a gap if r²SCAN gives it over 0.3 eV at its one k-point. The others are averaged in, and the mean is unsound if they are the majority.", "By our own rule, a cell is partly crystallised if its cations' strongest Bragg peak is over half a perfect crystal's. Glassy ones have 0.15 to 0.4 of it, and some lie between.", "The hybrid's gaps of these glasses can miss those of real films by about 2 eV either way. Silica's is 9.9 eV against a measured 8.9 (Afanas'ev and Stesmans, 2000)."], "this_stack": {"electron_barrier_ev": 0.839, "hole_barrier_ev": 2.551, "r2scan_gap_at_one_k_point_ev": 0.714}, "mean_of_all_stacks": {"electron_barrier_ev": 1.251, "hole_barrier_ev": 2.14, "percent_with_a_gap": 100.0}, "partly_crystallised": false, "strongest_bragg_peak_of_the_cations": 0.178, "mean_atom_of_the_channel_faces": {"bonds_to_insulator_anions": 2.125, "bonds_to_insulator_cations": 0.312, "bonds_along_the_face": 0.0, "share_with_under_four_bonds": 0.062}, "largest_force_left_ev_angstrom": 0.088, "quench_ps": 13.8, "structure_from_learned_potential": {"lattice_angstrom": [[11.782, 0.0, 0.0], [0.0, 11.782, 0.0], [0.0, 0.0, 32.139]], "sites_fractional": [["Ga", 0.9808, 0.9984, 0.453], ["In", 0.2609, 0.2644, 0.4517], ["Ga", 0.0382, 0.565, 0.4612], ["In", 0.2626, 0.7559, 0.4667], ["Ga", 0.5074, 0.9737, 0.4579], ["In", 0.767, 0.2799, 0.4564], ["Ga", 0.4562, 0.5098, 0.4636], ["In", 0.7726, 0.7806, 0.4582], ["As", 0.1067, 0.3842, 0.4154], ["As", 0.3939, 0.1176, 0.4159], ["As", 0.1143, 0.8711, 0.4157], ["As", 0.3788, 0.637, 0.4106], ["As", 0.6066, 0.3899, 0.4185], ["As", 0.8854, 0.1411, 0.4094], ["As", 0.6254, 0.8744, 0.4068], ["As", 0.8918, 0.6369, 0.4134], ["Ga", 0.0069, 0.2563, 0.3656], ["In", 0.2479, 0.9977, 0.3689], ["Ga", 0.0052, 0.7552, 0.366], ["In", 0.2485, 0.5009, 0.368], ["Ga", 0.5054, 0.2534, 0.3691], ["In", 0.7558, 0.0083, 0.365], ["Ga", 0.5036, 0.7489, 0.3655], ["In", 0.7495, 0.5026, 0.3691], ["As", 0.1151, 0.125, 0.3208], ["As", 0.385, 0.375, 0.3208], ["As", 0.1151, 0.625, 0.3208], ["As", 0.385, 0.875, 0.3208], ["As", 0.6151, 0.125, 0.3208], ["As", 0.885, 0.375, 0.3208], ["As", 0.6151, 0.625, 0.3208], ["As", 0.885, 0.875, 0.3208], ["Ga", 0.0, 0.0, 0.2749], ["In", 0.25, 0.25, 0.2749], ["Ga", 0.0, 0.5, 0.2749], ["In", 0.25, 0.75, 0.2749], ["Ga", 0.5, 0.0, 0.2749], ["In", 0.75, 0.25, 0.2749], ["Ga", 0.5, 0.5, 0.2749], ["In", 0.75, 0.75, 0.2749], ["As", 0.1151, 0.375, 0.2291], ["As", 0.385, 0.125, 0.2291], ["As", 0.1151, 0.875, 0.2291], ["As", 0.385, 0.625, 0.2291], ["As", 0.6151, 0.375, 0.2291], ["As", 0.885, 0.125, 0.2291], ["As", 0.6151, 0.875, 0.2291], ["As", 0.885, 0.625, 0.2291], ["Ga", 0.0, 0.25, 0.1833], ["In", 0.25, 0.0, 0.1833], ["Ga", 0.0, 0.75, 0.1833], ["In", 0.25, 0.5, 0.1833], ["Ga", 0.5, 0.25, 0.1833], ["In", 0.75, 0.0, 0.1833], ["Ga", 0.5, 0.75, 0.1833], ["In", 0.75, 0.5, 0.1833], ["As", 0.1151, 0.125, 0.1375], ["As", 0.385, 0.375, 0.1375], ["As", 0.1151, 0.625, 0.1375], ["As", 0.385, 0.875, 0.1375], ["As", 0.6151, 0.125, 0.1375], ["As", 0.885, 0.375, 0.1375], ["As", 0.6151, 0.625, 0.1375], ["As", 0.885, 0.875, 0.1375], ["Ga", 0.0011, 0.0, 0.0929], ["In", 0.244, 0.2552, 0.0914], ["Ga", 0.9937, 0.5085, 0.0912], ["In", 0.2452, 0.7489, 0.0892], ["Ga", 0.4922, 0.0092, 0.0944], ["In", 0.7364, 0.2611, 0.0929], ["Ga", 0.4985, 0.4998, 0.089], ["In", 0.7449, 0.7514, 0.0905], ["As", 0.1196, 0.396, 0.0449], ["As", 0.3621, 0.1092, 0.0489], ["As", 0.0925, 0.8653, 0.045], ["As", 0.3758, 0.6203, 0.0399], ["As", 0.6118, 0.3765, 0.0424], ["As", 0.8808, 0.1345, 0.0515], ["As", 0.6113, 0.8941, 0.0492], ["As", 0.8663, 0.6153, 0.043], ["Ga", 0.9714, 0.2887, 0.0121], ["In", 0.234, 0.9661, 0.9968], ["Ga", 0.9539, 0.7595, 0.9967], ["In", 0.2591, 0.4815, 0.985], ["Ga", 0.4688, 0.2447, 0.0078], ["In", 0.7794, 0.9887, 0.0051], ["Ga", 0.4782, 0.7809, 0.0082], ["In", 0.7503, 0.4935, 0.9855], ["Ti", 0.0285, 0.6266, 0.6994], ["O", 0.1857, 0.7145, 0.7011], ["O", 0.7802, 0.0245, 0.5755], ["Ti", 0.694, 0.6732, 0.5987], ["O", 0.5341, 0.4123, 0.8058], ["O", 0.1906, 0.8996, 0.7482], ["O", 0.2099, 0.8345, 0.522], ["Ti", 0.9698, 0.6498, 0.5594], ["O", 0.1772, 0.2888, 0.6803], ["O", 0.5306, 0.6649, 0.7984], ["N", 0.8694, 0.6379, 0.7114], ["Ti", 0.2234, 0.0824, 0.6164], ["O", 0.4134, 0.8309, 0.7491], ["O", 0.9709, 0.3211, 0.6521], ["O", 0.4882, 0.2088, 0.7922], ["Ti", 0.454, 0.7941, 0.8087], ["O", 0.3415, 0.6593, 0.6157], ["Ti", 0.6272, 0.5453, 0.799], ["Ti", 0.3275, 0.2448, 0.6965], ["O", 0.1321, 0.0141, 0.5717], ["Ti", 0.063, 0.5948, 0.915], ["Ti", 0.9895, 0.2509, 0.8462], ["O", 0.3953, 0.3972, 0.8925], ["Ti", 0.1655, 0.876, 0.6787], ["Ti", 0.2007, 0.7134, 0.7596], ["O", 0.8753, 0.6969, 0.8296], ["O", 0.6246, 0.4605, 0.7392], ["O", 0.0835, 0.3725, 0.8539], ["O", 0.3294, 0.9129, 0.6849], ["O", 0.7031, 0.6817, 0.6537], ["O", 0.1817, 0.5993, 0.4721], ["N", 0.8264, 0.8418, 0.9754], ["O", 0.5623, 0.0081, 0.7191], ["Ti", 0.8375, 0.2165, 0.752], ["O", 0.5048, 0.8272, 0.6475], ["O", 0.2473, 0.5716, 0.7671], ["O", 0.1541, 0.0298, 0.6601], ["O", 0.149, 0.9299, 0.8532], ["Ti", 0.3812, 0.8283, 0.6138], ["O", 0.7656, 0.5824, 0.774], ["O", 0.0168, 0.89, 0.6941], ["Ti", 0.628, 0.1463, 0.6976], ["Ti", 0.1839, 0.6299, 0.6211], ["O", 0.1118, 0.6846, 0.8709], ["O", 0.9806, 0.8062, 0.5565], ["O", 0.8658, 0.3554, 0.9743], ["O", 0.6652, 0.8255, 0.5838], ["Ti", 0.6177, 0.1187, 0.9132], ["Ti", 0.049, 0.3194, 0.7125], ["O", 0.0838, 0.0691, 0.4879], ["O", 0.9863, 0.1499, 0.8928], ["O", 0.6277, 0.9605, 0.9209], ["Ti", 0.4595, 0.3196, 0.8457], ["O", 0.305, 0.1232, 0.7269], ["Ti", 0.6335, 0.9109, 0.859], ["O", 0.1289, 0.3361, 0.7607], ["O", 0.7545, 0.1553, 0.9354], ["O", 0.5901, 0.0625, 0.6326], ["Ti", 0.5136, 0.862, 0.7035], ["O", 0.6695, 0.2329, 0.7448], ["O", 0.4499, 0.2119, 0.561], ["Ti", 0.7011, 0.9529, 0.6146], ["Ti", 0.2135, 0.7911, 0.8636], ["N", 0.1784, 0.4793, 0.926], ["O", 0.8514, 0.9382, 0.4822], ["O", 0.1999, 0.823, 0.6222], ["Ti", 0.8132, 0.3225, 0.6429], ["N", 0.8437, 0.8434, 0.7487], ["Ti", 0.149, 0.0189, 0.8077], ["Ti", 0.8812, 0.2463, 0.9279], ["Ti", 0.7471, 0.0238, 0.5184], ["O", 0.7869, 0.0531, 0.7417], ["O", 0.187, 0.4758, 0.6265], ["O", 0.8589, 0.3818, 0.4968], ["O", 0.8307, 0.6219, 0.5828], ["O", 0.9689, 0.1741, 0.7244], ["O", 0.3941, 0.3714, 0.4846], ["O", 0.6917, 0.5518, 0.8504], ["O", 0.5071, 0.2407, 0.6952], ["O", 0.1338, 0.658, 0.5697], ["O", 0.3059, 0.776, 0.9082], ["Ti", 0.4602, 0.0826, 0.82], ["O", 0.3935, 0.1727, 0.861], ["Ti", 0.4337, 0.5935, 0.5676], ["O", 0.4525, 0.5976, 0.5114], ["N", 0.4973, 0.8233, 0.8649], ["O", 0.3671, 0.4474, 0.5678], ["O", 0.9565, 0.6006, 0.5088], ["O", 0.3524, 0.178, 0.6408], ["O", 0.2279, 0.2424, 0.5176], ["Ti", 0.2586, 0.4144, 0.773], ["O", 0.5741, 0.5786, 0.5868], ["O", 0.7533, 0.6362, 0.9401], ["O", 0.1099, 0.153, 0.8243], ["Ti", 0.5313, 0.334, 0.7495], ["N", 0.5968, 0.9713, 0.5087], ["O", 0.0379, 0.6547, 0.6439], ["O", 0.3859, 0.9996, 0.9099], ["O", 0.7425, 0.9144, 0.8171], ["O", 0.1028, 0.9792, 0.9476], ["O", 0.7872, 0.3237, 0.5881], ["O", 0.5421, 0.9364, 0.8004], ["O", 0.4296, 0.8427, 0.4796], ["O", 0.3227, 0.0159, 0.7995], ["O", 0.9707, 0.2009, 0.5432], ["Ti", 0.8853, 0.7004, 0.7732], ["O", 0.0117, 0.4173, 0.5749], ["O", 0.5762, 0.2858, 0.8823], ["Ti", 0.8966, 0.3359, 0.547], ["Ti", 0.4575, 0.1108, 0.6055], ["Ti", 0.1073, 0.1409, 0.5352], ["Ti", 0.5087, 0.3579, 0.9317], ["Ti", 0.5449, 0.8207, 0.5204], ["N", 0.3723, 0.3623, 0.7369], ["O", 0.163, 0.2236, 0.5952], ["Ti", 0.4352, 0.852, 0.9207], ["O", 0.7542, 0.4482, 0.6662], ["O", 0.445, 0.775, 0.5652], ["O", 0.5945, 0.0721, 0.857], ["N", 0.5024, 0.1873, 0.9494], ["O", 0.5492, 0.7651, 0.9551], ["Ti", 0.3604, 0.32, 0.5379], ["O", 0.6602, 0.7333, 0.5044], ["Ti", 0.3572, 0.1438, 0.9217], ["O", 0.3763, 0.8732, 0.98], ["O", 0.7797, 0.906, 0.6601], ["O", 0.0165, 0.2053, 0.966], ["O", 0.7516, 0.198, 0.6684], ["Ti", 0.7699, 0.7729, 0.6933], ["O", 0.2564, 0.1228, 0.9642], ["O", 0.7438, 0.1648, 0.5039], ["O", 0.3944, 0.3635, 0.9772], ["O", 0.3017, 0.3782, 0.8259], ["O", 0.0451, 0.6804, 0.9605], ["Ti", 0.8018, 0.6367, 0.8753], ["O", 0.617, 0.446, 0.947], ["O", 0.0464, 0.689, 0.7629], ["Ti", 0.7807, 0.494, 0.7201], ["O", 0.29, 0.7618, 0.8129], ["Ti", 0.6995, 0.9279, 0.7636], ["O", 0.0533, 0.4813, 0.7051], ["Ti", 0.218, 0.3758, 0.8828], ["Ti", 0.9356, 0.9744, 0.7335], ["Ti", 0.1069, 0.1196, 0.9323], ["O", 0.8677, 0.3693, 0.7338], ["Ti", 0.0972, 0.3547, 0.6174], ["O", 0.8829, 0.2296, 0.8041], ["Ti", 0.7079, 0.7815, 0.9418], ["O", 0.0128, 0.9882, 0.7796], ["Ti", 0.3226, 0.9681, 0.7395], ["N", 0.6408, 0.7994, 0.7265], ["O", 0.7338, 0.7897, 0.8852], ["Ti", 0.1273, 0.8464, 0.5651], ["N", 0.36, 0.9911, 0.5983], ["O", 0.8729, 0.3222, 0.8822], ["O", 0.923, 0.5579, 0.8964], ["O", 0.2161, 0.2298, 0.9028]]}, "structure_after_r2scan": {"lattice_angstrom": [[11.782, 0.0, 0.0], [0.0, 11.782, 0.0], [0.0, 0.0, 32.139]], "sites_fractional": [["Ga", 0.974, 0.9983, 0.4552], ["In", 0.2697, 0.2671, 0.4513], ["Ga", 0.0406, 0.5465, 0.4661], ["In", 0.2508, 0.7575, 0.4616], ["Ga", 0.5044, 0.9682, 0.4559], ["In", 0.7549, 0.2724, 0.4583], ["Ga", 0.4555, 0.519, 0.4648], ["In", 0.7689, 0.7772, 0.4554], ["As", 0.1083, 0.3799, 0.4164], ["As", 0.3965, 0.1178, 0.4154], ["As", 0.107, 0.8761, 0.4148], ["As", 0.3782, 0.6372, 0.4092], ["As", 0.6032, 0.3904, 0.4188], ["As", 0.8832, 0.142, 0.4112], ["As", 0.6256, 0.8744, 0.4044], ["As", 0.8963, 0.6299, 0.4174], ["Ga", 0.0053, 0.254, 0.3661], ["In", 0.2479, 0.9991, 0.3689], ["Ga", 0.0023, 0.7512, 0.3671], ["In", 0.2477, 0.4988, 0.368], ["Ga", 0.5065, 0.2546, 0.3686], ["In", 0.758, 0.0105, 0.3649], ["Ga", 0.5032, 0.7489, 0.3646], ["In", 0.7504, 0.5017, 0.3708], ["As", 0.1151, 0.125, 0.3208], ["As", 0.385, 0.375, 0.3208], ["As", 0.1151, 0.625, 0.3208], ["As", 0.385, 0.875, 0.3208], ["As", 0.6151, 0.125, 0.3208], ["As", 0.885, 0.375, 0.3208], ["As", 0.6151, 0.625, 0.3208], ["As", 0.885, 0.875, 0.3208], ["Ga", 0.0, 0.0, 0.2749], ["In", 0.25, 0.25, 0.2749], ["Ga", 0.0, 0.5, 0.2749], ["In", 0.25, 0.75, 0.2749], ["Ga", 0.5, 0.0, 0.2749], ["In", 0.75, 0.25, 0.2749], ["Ga", 0.5, 0.5, 0.2749], ["In", 0.75, 0.75, 0.2749], ["As", 0.1151, 0.375, 0.2291], ["As", 0.385, 0.125, 0.2291], ["As", 0.1151, 0.875, 0.2291], ["As", 0.385, 0.625, 0.2291], ["As", 0.6151, 0.375, 0.2291], ["As", 0.885, 0.125, 0.2291], ["As", 0.6151, 0.875, 0.2291], ["As", 0.885, 0.625, 0.2291], ["Ga", 0.0, 0.25, 0.1833], ["In", 0.25, 0.0, 0.1833], ["Ga", 0.0, 0.75, 0.1833], ["In", 0.25, 0.5, 0.1833], ["Ga", 0.5, 0.25, 0.1833], ["In", 0.75, 0.0, 0.1833], ["Ga", 0.5, 0.75, 0.1833], ["In", 0.75, 0.5, 0.1833], ["As", 0.1151, 0.125, 0.1375], ["As", 0.385, 0.375, 0.1375], ["As", 0.1151, 0.625, 0.1375], ["As", 0.385, 0.875, 0.1375], ["As", 0.6151, 0.125, 0.1375], ["As", 0.885, 0.375, 0.1375], ["As", 0.6151, 0.625, 0.1375], ["As", 0.885, 0.875, 0.1375], ["Ga", 0.0041, 0.9968, 0.0924], ["In", 0.248, 0.2513, 0.0914], ["Ga", 0.9976, 0.5058, 0.0909], ["In", 0.2499, 0.7442, 0.0889], ["Ga", 0.4975, 0.0044, 0.094], ["In", 0.7419, 0.2556, 0.0924], ["Ga", 0.502, 0.4965, 0.089], ["In", 0.7498, 0.7476, 0.09], ["As", 0.1261, 0.3933, 0.0445], ["As", 0.3686, 0.1061, 0.0484], ["As", 0.0993, 0.862, 0.0444], ["As", 0.3827, 0.6165, 0.0388], ["As", 0.6172, 0.3734, 0.0419], ["As", 0.8848, 0.1278, 0.0498], ["As", 0.6185, 0.8915, 0.0475], ["As", 0.8745, 0.6138, 0.0415], ["Ga", 0.9801, 0.2815, 0.0124], ["In", 0.2465, 0.9611, 0.9971], ["Ga", 0.9661, 0.7565, 0.9948], ["In", 0.2693, 0.4737, 0.9844], ["Ga", 0.4777, 0.2392, 0.0071], ["In", 0.7831, 0.985, 0.0012], ["Ga", 0.4884, 0.775, 0.0066], ["In", 0.7598, 0.4868, 0.9854], ["Ti", 0.0444, 0.6142, 0.6941], ["O", 0.2036, 0.6952, 0.693], ["O", 0.7582, 0.0077, 0.575], ["Ti", 0.7198, 0.6437, 0.6006], ["O", 0.5569, 0.4012, 0.8043], ["O", 0.2158, 0.8778, 0.7387], ["O", 0.2144, 0.8319, 0.5198], ["Ti", 0.0105, 0.6105, 0.5731], ["O", 0.2007, 0.2807, 0.6813], ["O", 0.5525, 0.6562, 0.7955], ["N", 0.8896, 0.6275, 0.7095], ["Ti", 0.2385, 0.0785, 0.6138], ["O", 0.4433, 0.8303, 0.7466], ["O", 0.999, 0.304, 0.6533], ["O", 0.5136, 0.1964, 0.791], ["Ti", 0.4744, 0.7855, 0.806], ["O", 0.3773, 0.664, 0.6217], ["Ti", 0.6484, 0.5357, 0.7972], ["Ti", 0.3527, 0.2383, 0.6944], ["O", 0.1432, 0.0129, 0.573], ["Ti", 0.0803, 0.5912, 0.9133], ["Ti", 0.0034, 0.2447, 0.8466], ["O", 0.4117, 0.389, 0.8906], ["Ti", 0.1831, 0.8728, 0.6759], ["Ti", 0.2221, 0.6996, 0.7531], ["O", 0.8945, 0.6882, 0.8276], ["O", 0.6485, 0.4497, 0.7378], ["O", 0.1011, 0.3641, 0.8521], ["O", 0.3674, 0.8922, 0.6793], ["O", 0.7153, 0.662, 0.6561], ["O", 0.1795, 0.6011, 0.4715], ["N", 0.8381, 0.8369, 0.973], ["O", 0.598, 0.0023, 0.717], ["Ti", 0.8568, 0.2053, 0.7514], ["O", 0.5515, 0.8511, 0.6407], ["O", 0.2751, 0.5618, 0.7608], ["O", 0.1853, 0.0244, 0.6617], ["O", 0.1728, 0.919, 0.8535], ["Ti", 0.4043, 0.8395, 0.6159], ["O", 0.7878, 0.5723, 0.7724], ["O", 0.0344, 0.8788, 0.6898], ["Ti", 0.6466, 0.1417, 0.6885], ["Ti", 0.2226, 0.6266, 0.628], ["O", 0.1306, 0.6731, 0.8669], ["O", 0.004, 0.7642, 0.5591], ["O", 0.8755, 0.348, 0.9739], ["O", 0.7069, 0.7894, 0.5835], ["Ti", 0.632, 0.1123, 0.9121], ["Ti", 0.067, 0.3071, 0.7134], ["O", 0.0743, 0.0655, 0.4918], ["O", 0.9993, 0.1437, 0.8926], ["O", 0.6454, 0.9526, 0.9192], ["Ti", 0.4776, 0.3103, 0.8441], ["O", 0.3435, 0.1068, 0.7207], ["Ti", 0.6521, 0.9041, 0.8579], ["O", 0.1488, 0.331, 0.7607], ["O", 0.7691, 0.1473, 0.9347], ["O", 0.6012, 0.0709, 0.6344], ["Ti", 0.5443, 0.8629, 0.6996], ["O", 0.6923, 0.221, 0.7413], ["O", 0.4697, 0.2185, 0.5582], ["Ti", 0.7003, 0.9197, 0.6147], ["Ti", 0.2344, 0.7775, 0.8597], ["N", 0.1935, 0.474, 0.924], ["O", 0.8462, 0.9298, 0.4826], ["O", 0.2231, 0.8226, 0.6212], ["Ti", 0.846, 0.3156, 0.6396], ["N", 0.8663, 0.8313, 0.7477], ["Ti", 0.1716, 0.0133, 0.8093], ["Ti", 0.8957, 0.2411, 0.928], ["Ti", 0.734, 0.008, 0.5174], ["O", 0.8182, 0.0405, 0.7422], ["O", 0.2295, 0.4755, 0.6348], ["O", 0.8443, 0.3798, 0.4963], ["O", 0.8581, 0.5897, 0.5857], ["O", 0.993, 0.1658, 0.725], ["O", 0.3964, 0.3788, 0.4851], ["O", 0.7116, 0.5439, 0.8487], ["O", 0.5311, 0.2427, 0.6916], ["O", 0.1793, 0.6504, 0.5741], ["O", 0.3228, 0.7621, 0.9052], ["Ti", 0.4795, 0.0722, 0.8185], ["O", 0.4091, 0.1643, 0.8582], ["Ti", 0.4465, 0.5957, 0.57], ["O", 0.4525, 0.613, 0.5121], ["N", 0.5138, 0.8178, 0.8621], ["O", 0.379, 0.4505, 0.5674], ["O", 0.9934, 0.5283, 0.5219], ["O", 0.371, 0.185, 0.6367], ["O", 0.2451, 0.232, 0.5164], ["Ti", 0.2815, 0.4049, 0.7712], ["O", 0.5892, 0.5684, 0.584], ["O", 0.768, 0.6286, 0.9381], ["O", 0.1259, 0.1444, 0.8256], ["Ti", 0.5594, 0.3202, 0.7485], ["N", 0.5886, 0.9487, 0.5066], ["O", 0.0524, 0.6361, 0.6373], ["O", 0.4011, 0.9903, 0.9072], ["O", 0.7622, 0.9092, 0.8161], ["O", 0.1151, 0.9774, 0.9477], ["O", 0.8267, 0.3333, 0.5851], ["O", 0.5619, 0.9307, 0.7989], ["O", 0.4204, 0.8356, 0.472], ["O", 0.3378, 0.0062, 0.7949], ["O", 0.0049, 0.2469, 0.5374], ["Ti", 0.9086, 0.6882, 0.7721], ["O", 0.0469, 0.4367, 0.5879], ["O", 0.5918, 0.277, 0.8818], ["Ti", 0.9237, 0.379, 0.5423], ["Ti", 0.4762, 0.118, 0.6034], ["Ti", 0.117, 0.1459, 0.5353], ["Ti", 0.5213, 0.3502, 0.9309], ["Ti", 0.5289, 0.7947, 0.5124], ["N", 0.3958, 0.3468, 0.7372], ["O", 0.1833, 0.2246, 0.595], ["Ti", 0.4477, 0.8431, 0.9193], ["O", 0.7853, 0.4388, 0.6645], ["O", 0.4598, 0.7779, 0.5661], ["O", 0.6117, 0.0651, 0.8559], ["N", 0.5154, 0.1785, 0.9485], ["O", 0.5619, 0.7583, 0.9536], ["Ti", 0.3708, 0.3215, 0.5381], ["O", 0.6531, 0.7182, 0.4978], ["Ti", 0.3714, 0.1346, 0.9199], ["O", 0.3867, 0.8662, 0.9771], ["O", 0.7939, 0.891, 0.6584], ["O", 0.032, 0.2053, 0.9653], ["O", 0.7773, 0.1929, 0.6647], ["Ti", 0.7877, 0.7593, 0.692], ["O", 0.2735, 0.1144, 0.9624], ["O", 0.7265, 0.1469, 0.5011], ["O", 0.4046, 0.3559, 0.9751], ["O", 0.3215, 0.3715, 0.8245], ["O", 0.0587, 0.6787, 0.9577], ["Ti", 0.8186, 0.63, 0.8744], ["O", 0.6286, 0.44, 0.9454], ["O", 0.0702, 0.6772, 0.7587], ["Ti", 0.8032, 0.4819, 0.7187], ["O", 0.3092, 0.7524, 0.8078], ["Ti", 0.7233, 0.9203, 0.7625], ["O", 0.0694, 0.4707, 0.7016], ["Ti", 0.2346, 0.3696, 0.8812], ["Ti", 0.9596, 0.9588, 0.7331], ["Ti", 0.1209, 0.1164, 0.9317], ["O", 0.8913, 0.3584, 0.7341], ["Ti", 0.131, 0.3554, 0.6233], ["O", 0.8987, 0.2174, 0.804], ["Ti", 0.7215, 0.7738, 0.9401], ["O", 0.048, 0.971, 0.7769], ["Ti", 0.3463, 0.9545, 0.7356], ["N", 0.6618, 0.7911, 0.7261], ["O", 0.7508, 0.7814, 0.8832], ["Ti", 0.1428, 0.8284, 0.5652], ["N", 0.3789, 0.9946, 0.5966], ["O", 0.889, 0.317, 0.8818], ["O", 0.9411, 0.5518, 0.8947], ["O", 0.2328, 0.2236, 0.9015]]}, "definitions": "The barrier for holes is the channel's valence edge less the insulator's, and that for electrons is the insulator's conduction edge less the channel's. By our own rule, the glass's valence edge passes over one filled level for every 20 anions, which in oxides usually puts it 0.2 to 0.7 eV under the highest, and with nitrogen can put it further. Its conduction edge passes over up to as many empty levels that are spread over fewer than ten atoms.", "run_times": ["r²SCAN and HSE06 on the channel's crystal in our DFT code (8 atoms): 279 s on 16 vCPUs (AMD EPYC).", "melt, quench and vibrations of the glass with PET-MAD, 6 runs (105 atoms): 2,280 to 2,873 s each on 4 vCPUs (AMD EPYC).", "r²SCAN relaxation of the glass in our DFT code, 6 runs (105 atoms): 161 to 489 s each on 16 vCPUs (AMD EPYC).", "levels of the glass in our DFT code, once with HSE06 and twice with dielectric-dependent PBE0, 6 runs (105 atoms): 326 to 529 s each on 16 vCPUs (AMD EPYC, Intel Xeon).", "melt and quench of the insulator on the channel with PET-MAD, 10 runs (245 atoms): 567 to 1,699 s each on 16 vCPUs (AMD EPYC, Intel Xeon).", "r²SCAN relaxation of the stack in our DFT code, 10 runs (245 atoms): 307 to 606 s each on 16 vCPUs (AMD EPYC, Intel Xeon)."]}